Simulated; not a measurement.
{"material": "amorphous SiO₂/largely crystalline HfO₂ with an oxide layer of 50% Dy and 50% Nb", "family": "dipole layers between amorphous silica and largely crystalline hafnia", "design": {"dopant": "Dy", "codopant": "Nb", "share": 50}, "added_cations_1e14_per_cm2": {"Dy": 3.63, "Nb": 3.63}, "method": "Learned potentials made this structure. NEP89 quenched the two films, and PET-MAD relaxed them, and then, with every mass set to 25 u, melted the middle of the stack at 5000 K, held it at 3200 K for 4.5 ps, cooled it to 1400 K in 9 ps and then to 100 K, and relaxed it. r²SCAN in our DFT code at 500 eV (PAW, Γ point, dipole correction) then relaxed it for up to 12 steps, towards 0.12 eV/Å. Atoms tagged 0 stayed where the potentials put them, and those tagged 2 moved as one body. The undoped stacks' and crystalline oxides' values were calculated beforehand in our DFT code, with the same PAW files. A threshold shift is the vacuum step of a blank, which is the same stack with a layer of HfO₂, less this stack's. The learned potential is poor for open 4f shells, so it melted Y in place of Dy, and only the DFT relaxation tells the two apart. There Dy is trivalent, with its 4f electrons held in the core, so their levels are left out of the gap.", "check_against_measurements": "This method missed its check: for six elements, differences between mean shifts were 0.32 V off, where 0.25 was allowed and predicting no change gives 0.44. That supports a large change's direction, and not its size. The other quantities are unchecked. Measured with Dy alone, in other stacks: about −0.25 V from a 1 nm cap, of which an unknown share reached the interface (Van Elshocht et al., Journal of Vacuum Science and Technology B 27, 209, 2009). No measured shift was compared for Nb.", "limits": "There is no silicon channel, gate metal or fixed charge, and the layer was put at the interface by hand. The potentials have no explicit long-range electrostatics. PET-MAD's energies favour large dipoles more than r²SCAN's do, so it probably exaggerates differences between layers. The slab's free faces can set its gap. The melt's height is fixed by an assumed volume for each oxide, which the added thickness mostly repeats.", "note": "This is one small glass. Its step scatters from glass to glass by 0.6 to 1.2 V, depending on the layer, so only the mean of many is a prediction. A state's shares are as our DFT code divides it among the atoms, and another division would give other shares.", "caution": "Some of these results are doubtful; see the notes after them.", "zero_of_the_shifts": "The blank only adds HfO₂ to HfO₂, which should shift nothing, yet its vacuum step lies 0.26 ± 0.05 V from that of the stack with no layer, for an unknown cause. So the zero of these shifts is unsure by about that much, and those from the blank were mostly more negative than the measured ones.", "threshold_shift_of_all_cells_V": {"mean": -0.308, "standard_error": 0.074, "cells": 126, "mean_from_the_stack_with_no_layer": -0.041}, "r2SCAN": {"vacuum_step_hafnia_less_silica_eV": -1.249, "slab_gap_eV": 3.713, "highest_filled_state_shares": {"O": 0.95, "Si": 0.0, "Hf": 0.05, "Nb": 0.0, "Dy": 0.0}, "lowest_empty_state_shares": {"O": 0.31, "Si": 0.0, "Hf": 0.08, "Nb": 0.6, "Dy": 0.01}, "threshold_shift_V": -0.369, "largest_force_left_eV_per_angstrom": 0.094, "dopants": {"Dy": {"effective_coordination_number": 5.63, "oxygen_bond_angstrom": 2.268, "share_of_its_oxygens_on_Si": 0.23, "share_of_its_oxygens_on_Hf": 0.68}, "Nb": {"effective_coordination_number": 4.39, "oxygen_bond_angstrom": 1.91, "share_of_its_oxygens_on_Si": 0.33, "share_of_its_oxygens_on_Hf": 0.43}}, "Si_O_Si_bridges": 43, "oxygens_on_one_Si": 10, "O_O_bonds": 0}, "structure_from_the_learned_potentials": {"cell_angstrom": [10.5, 10.5, 30.0], "elements": "O O O O Si O Si O O O O O Si O O Si Si Si O Si Si O O O Si O Si O O Si O O O Si O O O O O Si Si O O Si O O O O O Si Si O O O O O O Si Si O Si O O O Si Si O O Si O O Si O O Hf Hf O O O O O O O O O Hf Hf O Hf O Hf Hf Hf Hf O O Hf O Hf O O O O O O O O Hf Hf O Hf Hf Hf O O O Hf O O O O O O Hf O Hf O O O O O O Hf Hf O O O Hf O O O O Hf Hf O O O O O Nb Dy O O O O O Nb Nb O O Dy O Nb Dy O O Dy O", "tags": "101100001101111010111001000011101101111100010001011101000000111001010010112112121122211212111222212212111212222211222221211211111212212111122212111111111111111111111111", "positions_angstrom": [[2.976, 7.442, 10.783], [8.443, 6.073, 8.008], [5.795, 5.282, 12.217], [3.996, 10.004, 15.226], [9.724, 2.888, 8.489], [2.887, 0.908, 8.194], [4.263, 3.494, 7.161], [10.034, 6.24, 5.998], [0.734, 9.255, 10.305], [2.963, 1.328, 13.481], [4.219, 4.968, 6.495], [9.742, 6.571, 10.42], [3.745, 1.729, 9.322], [5.547, 6.878, 10.166], [4.297, 3.212, 12.458], [7.697, 0.242, 6.019], [3.847, 1.68, 12.185], [8.454, 5.959, 6.375], [7.458, 1.36, 11.34], [4.258, 4.775, 12.106], [6.62, 6.121, 11.119], [3.634, 6.554, 8.356], [2.22, 6.694, 6.192], [9.934, 0.419, 11.922], [1.938, 1.7, 7.107], [7.77, 4.581, 5.784], [6.352, 8.117, 6.278], [4.83, 7.526, 6.134], [7.597, 5.129, 10.244], [6.153, 0.608, 10.748], [9.307, 3.044, 12.056], [3.028, 2.708, 6.405], [8.908, 8.821, 9.162], [8.961, 5.544, 9.432], [8.655, 2.882, 7.302], [9.381, 1.862, 9.701], [2.462, 7.622, 14.646], [3.31, 5.677, 13.094], [3.017, 1.651, 10.778], [9.047, 1.658, 11.269], [7.491, 9.409, 8.662], [9.236, 10.458, 5.575], [0.541, 7.594, 8.093], [0.301, 9.528, 11.842], [6.641, 9.567, 5.546], [3.904, 3.24, 8.754], [10.012, 4.357, 9.124], [2.691, 8.558, 16.932], [6.643, 8.289, 7.861], [3.972, 6.504, 9.915], [9.248, 4.066, 13.318], [9.619, 5.599, 12.856], [7.672, 0.173, 7.653], [7.626, 7.124, 11.903], [0.144, 10.117, 7.86], [0.609, 8.67, 5.691], [5.844, 3.1, 6.99], [0.024, 8.908, 8.941], [0.727, 7.261, 6.492], [7.322, 1.73, 5.467], [9.233, 6.891, 11.941], [3.062, 5.661, 17.58], [3.757, 5.036, 10.588], [1.306, 0.767, 5.935], [0.179, 10.134, 6.23], [3.56, 8.47, 15.56], [0.671, 2.4, 7.908], [2.156, 3.118, 15.646], [3.73, 6.478, 6.759], [7.495, 7.1, 5.732], [5.288, 1.266, 9.535], [7.357, 3.101, 6.373], [5.335, 9.031, 17.58], [7.634, 1.825, 20.55], [7.427, 7.12, 24.105], [0.956, 3.739, 20.367], [4.743, 7.321, 15.623], [8.575, 1.87, 24.533], [10.215, 5.286, 20.943], [8.901, 3.621, 22.72], [5.057, 3.794, 18.843], [10.182, 8.642, 20.73], [3.324, 5.366, 24.531], [0.927, 3.617, 22.527], [0.888, 8.869, 24.486], [3.923, 1.828, 18.959], [0.199, 3.72, 16.331], [8.576, 8.868, 24.533], [6.43, 3.622, 20.378], [6.175, 3.622, 22.521], [6.455, 0.213, 20.46], [8.452, 5.356, 18.315], [0.769, 6.937, 20.501], [7.427, 3.62, 24.107], [3.33, 8.873, 24.53], [6.134, 8.871, 24.474], [4.766, 8.872, 23.0], [10.306, 3.957, 18.642], [10.018, 8.87, 23.011], [3.329, 1.87, 24.529], [2.585, 3.336, 19.257], [3.646, 3.62, 22.712], [3.852, 1.494, 16.883], [7.612, 7.397, 18.46], [5.011, 8.922, 20.829], [3.651, 7.12, 22.72], [8.864, 4.519, 16.468], [4.766, 1.872, 23.0], [7.43, 0.119, 24.106], [0.885, 1.871, 24.488], [10.018, 1.871, 23.012], [2.18, 3.618, 24.11], [9.136, 2.088, 19.004], [8.73, 0.115, 18.47], [8.899, 7.123, 22.715], [6.13, 5.371, 24.477], [2.18, 7.12, 24.111], [6.177, 7.118, 22.518], [0.929, 7.123, 22.526], [7.462, 5.468, 20.188], [3.65, 0.123, 22.713], [5.038, 5.308, 20.921], [7.705, 3.474, 18.703], [2.184, 0.12, 24.112], [5.725, 0.778, 18.681], [9.081, 8.722, 19.065], [10.212, 8.731, 17.183], [10.338, 2.085, 20.621], [5.003, 1.932, 20.845], [0.882, 5.374, 24.478], [1.918, 7.71, 19.118], [8.572, 5.373, 24.53], [4.763, 5.37, 23.002], [6.296, 7.171, 20.382], [6.134, 1.873, 24.474], [7.509, 8.959, 20.387], [10.087, 6.717, 18.72], [1.132, 7.298, 17.284], [6.813, 5.623, 16.902], [8.902, 0.12, 22.721], [0.928, 0.119, 22.531], [6.177, 0.119, 22.52], [6.43, 7.698, 16.726], [10.014, 5.373, 23.006], [2.848, 0.352, 19.408], [7.442, 9.283, 15.975], [4.864, 6.866, 19.0], [9.916, 8.273, 12.43], [6.702, 9.756, 10.049], [3.774, 5.201, 19.215], [3.237, 5.272, 15.355], [4.495, 8.447, 12.897], [2.295, 5.481, 20.463], [1.72, 9.401, 12.606], [9.995, 1.929, 17.102], [7.738, 4.138, 13.96], [6.951, 3.975, 15.673], [2.924, 7.849, 12.669], [7.091, 2.15, 16.04], [5.113, 0.657, 12.02], [5.793, 0.376, 16.488], [0.962, 5.643, 16.177], [2.647, 1.273, 15.35], [3.675, 8.956, 18.996], [5.164, 4.191, 15.317], [10.256, 3.484, 14.414], [9.458, 0.009, 16.25], [1.107, 0.383, 15.538]]}, "structure_after_r2SCAN": {"cell_angstrom": [10.5, 10.5, 30.0], "elements": "O O O O Si O Si O O O O O Si O O Si Si Si O Si Si O O O Si O Si O O Si O O O Si O O O O O Si Si O O Si O O O O O Si Si O O O O O O Si Si O Si O O O Si Si O O Si O O Si O O Hf Hf O O O O O O O O O Hf Hf O Hf O Hf Hf Hf Hf O O Hf O Hf O O O O O O O O Hf Hf O Hf Hf Hf O O O Hf O O O O O O Hf O Hf O O O O O O Hf Hf O O O Hf O O O O Hf Hf O O O O O Nb Dy O O O O O Nb Nb O O Dy O Nb Dy O O Dy O", "tags": "101100001101111010111001000011101101111100010001011101000000111001010010112112121122211212111222212212111212222211222221211211111212212111122212111111111111111111111111", "positions_angstrom": [[3.029, 7.476, 10.808], [8.443, 6.073, 8.008], [5.811, 5.238, 12.205], [4.167, 10.068, 15.311], [9.724, 2.888, 8.489], [2.887, 0.908, 8.194], [4.263, 3.494, 7.161], [10.034, 6.24, 5.998], [0.75, 9.246, 10.3], [3.027, 1.308, 13.53], [4.219, 4.968, 6.495], [9.742, 6.577, 10.406], [3.748, 1.728, 9.326], [5.566, 6.842, 10.157], [4.239, 3.239, 12.493], [7.697, 0.242, 6.019], [3.852, 1.693, 12.203], [8.454, 5.959, 6.375], [7.482, 1.364, 11.345], [4.254, 4.795, 12.117], [6.634, 6.086, 11.115], [3.634, 6.554, 8.356], [2.22, 6.694, 6.192], [9.965, 0.424, 11.907], [1.938, 1.7, 7.107], [7.77, 4.581, 5.784], [6.352, 8.117, 6.278], [4.83, 7.526, 6.134], [7.614, 5.101, 10.241], [6.171, 0.63, 10.742], [9.338, 3.024, 12.126], [3.028, 2.708, 6.405], [8.908, 8.823, 9.168], [8.965, 5.54, 9.428], [8.655, 2.882, 7.302], [9.385, 1.888, 9.717], [2.632, 7.694, 14.696], [3.381, 5.744, 13.128], [3.028, 1.652, 10.788], [9.071, 1.669, 11.286], [7.491, 9.409, 8.662], [9.236, 10.458, 5.575], [0.541, 7.594, 8.093], [0.316, 9.525, 11.835], [6.641, 9.567, 5.546], [3.904, 3.24, 8.754], [10.012, 4.357, 9.124], [2.872, 8.593, 17.001], [6.643, 8.289, 7.861], [3.977, 6.511, 9.92], [9.33, 4.09, 13.356], [9.67, 5.613, 12.846], [7.672, 0.173, 7.653], [7.634, 7.089, 11.907], [0.144, 10.117, 7.86], [0.609, 8.67, 5.691], [5.844, 3.1, 6.99], [0.024, 8.908, 8.941], [0.727, 7.261, 6.492], [7.322, 1.73, 5.467], [9.246, 6.889, 11.93], [3.246, 5.73, 17.656], [3.738, 5.049, 10.603], [1.306, 0.767, 5.935], [0.179, 10.134, 6.23], [3.729, 8.528, 15.616], [0.671, 2.4, 7.908], [2.304, 3.183, 15.686], [3.73, 6.478, 6.759], [7.495, 7.1, 5.732], [5.295, 1.273, 9.525], [7.357, 3.101, 6.373], [5.504, 9.062, 17.649], [7.758, 1.89, 20.623], [7.567, 7.198, 24.199], [1.081, 3.825, 20.46], [4.924, 7.389, 15.668], [8.715, 1.949, 24.627], [10.355, 5.381, 21.037], [9.041, 3.7, 22.814], [5.183, 3.861, 18.947], [10.314, 8.713, 20.817], [3.465, 5.445, 24.625], [1.067, 3.696, 22.621], [1.028, 8.948, 24.58], [4.031, 1.89, 19.044], [0.341, 3.794, 16.367], [8.716, 8.947, 24.627], [6.561, 3.688, 20.466], [6.316, 3.701, 22.614], [6.578, 0.284, 20.56], [8.604, 5.42, 18.416], [0.921, 7.02, 20.595], [7.567, 3.698, 24.201], [3.471, 8.952, 24.624], [6.275, 8.95, 24.568], [4.907, 8.951, 23.094], [10.424, 4.05, 18.745], [10.159, 8.949, 23.105], [3.47, 1.949, 24.623], [2.71, 3.408, 19.349], [3.786, 3.698, 22.806], [3.99, 1.563, 16.963], [7.779, 7.466, 18.546], [5.149, 8.995, 20.918], [3.791, 7.199, 22.814], [9.005, 4.58, 16.546], [4.906, 1.95, 23.094], [7.57, 0.197, 24.2], [1.026, 1.95, 24.582], [10.158, 1.95, 23.106], [2.32, 3.697, 24.204], [9.278, 2.167, 19.094], [8.886, 0.196, 18.546], [9.039, 7.202, 22.809], [6.27, 5.449, 24.571], [2.32, 7.198, 24.205], [6.317, 7.197, 22.612], [1.069, 7.201, 22.62], [7.598, 5.539, 20.275], [3.79, 0.201, 22.807], [5.168, 5.375, 21.013], [7.832, 3.545, 18.785], [2.325, 0.198, 24.206], [5.815, 0.797, 18.778], [9.232, 8.802, 19.149], [10.404, 8.83, 17.305], [10.46, 2.18, 20.721], [5.129, 2.0, 20.929], [1.022, 5.453, 24.572], [2.112, 7.763, 19.22], [8.713, 5.451, 24.624], [4.904, 5.448, 23.096], [6.447, 7.253, 20.472], [6.274, 1.951, 24.568], [7.646, 9.044, 20.46], [10.257, 6.797, 18.81], [1.304, 7.366, 17.391], [6.973, 5.686, 17.007], [9.043, 0.198, 22.814], [1.069, 0.198, 22.625], [6.318, 0.198, 22.614], [6.611, 7.756, 16.798], [10.154, 5.452, 23.1], [2.948, 0.419, 19.474], [7.625, 9.35, 16.083], [5.02, 6.933, 19.108], [9.909, 8.282, 12.408], [6.702, 9.767, 10.047], [3.91, 5.272, 19.312], [3.394, 5.346, 15.415], [4.542, 8.558, 12.87], [2.429, 5.543, 20.562], [1.716, 9.401, 12.63], [10.148, 2.03, 17.192], [7.845, 4.165, 14.05], [7.102, 4.021, 15.787], [2.991, 7.897, 12.7], [7.242, 2.204, 16.16], [5.137, 0.706, 12.011], [5.941, 0.434, 16.601], [1.13, 5.704, 16.286], [2.794, 1.329, 15.421], [3.843, 9.039, 19.066], [5.309, 4.262, 15.456], [10.386, 3.581, 14.448], [9.612, 0.091, 16.372], [1.27, 0.45, 15.674]]}, "notes_on_the_results": {"known_limit": "Where our DFT code holds a lanthanide's 4f shell in the core, it uses pslibrary's PAW files with an added f projector. That projector was set by agreement with VASP, so a repeat in VASP isn't wholly independent. "}, "run_times": ["melt and quench of 2 cells with the learned potential PET-MAD, 64 runs (168 atoms): 1,987 to 5,715 s each on 4 vCPUs (AMD EPYC, Intel Xeon).", "r²SCAN relaxation in our DFT code, 127 runs (168 atoms): 121 to 622 s each on 16 vCPUs (AMD EPYC, Intel Xeon).", "HSE06 single point in our DFT code, 4 runs (168 atoms): 424 to 1,151 s each on 16 vCPUs (AMD EPYC, Intel Xeon)."]}